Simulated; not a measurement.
{"series": "Guests making the same hops into vacancies of amorphous Ru₇₂B₂₈, in which only the guest changes", "guest": "La", "host": "amorphous Ru₇₂B₂₈", "what": "One La atom on a site of Ru, hopping into a vacancy of that site's element beside it. A real glass needn't diffuse by vacancies, which can close up, above all when it's warm.", "method": "Plane-wave PAW DFT in our DFT code, in neutral cells at the host's own lattice, with a Gaussian smearing of 0.1 eV and no vibrational terms. r²SCAN relaxed the atoms to about 0.025 eV/Å, and ran climbing-image elastic bands to 0.06, at the one k-point (¼, ¼, ¼) and without the program's default test that a top has only one unstable direction. Its energies are single points with a search for lower electronic states, on a shifted 2×2×2 mesh, with a smooth cutoff centred on 510 eV, and are extrapolated to no smearing. PBEsol and RPBE have the same structures, scaled to the host's volume in that functional, with no relaxation or search of their own, so a very low barrier can come out negative. They start from r²SCAN's state, or for a foreign guest from V to Ni afresh, with a moment on it.", "search": "The learned potential PET-MAD-S 1.6 tried 24 random vacancies, each with up to three of its nearest like atoms. 24 stayed open at both ends of a hop with a barrier, and each took its easiest such hop. r²SCAN ran 12 of them for the host's own atom, and these are among those that it confirmed. So they aren't a fair sample of all its sites, and probably favour that atom over a guest. A guest starts from that atom's band. The potential also relaxed three bowed paths for it, and r²SCAN ran the lowest that went another way, if that was about as low. Other neighbours' hops, and the vacancy's way back round the guest, weren't tried.", "definitions": "The substitution energy is that of exchanging a host atom for the guest, with both elements as reservoirs. It and the binding count from any lower state to which the host relaxed once its atom was put back (host_settled_by_eV). A vacancy's formation energy is against its own element too. The binding is positive where the guest makes the vacancy cheaper to form. The barrier is the path's top over its start. The activation over the host's own atom is the guest's barrier, less that atom's on the same hop and less the binding. An element's reference is its crystal, relaxed in each functional: double hexagonal close-packed La; hexagonal close-packed Ru. A rate is (kT/h) exp(−barrier/kT), with that prefactor assumed, for a guest that is already at the start. It ignores the hop back, and so is no rate of diffusion. Neighbours lie within 0.45 Å of the sum of the two covalent radii. Charges and volumes are Bader's, and are null where the program warned of unstable basins at or beside the guest, and for Be, whose charges proved erratic. Moments are Hirshfeld's, and in a host that is otherwise no magnet a small one on the cell alone may be an artefact. atoms_near lists those within 3.6 Å of the guest, by their x, y and z from it in Å. band is at the one k-point, and gives each image's distance of the guest from its start in Å, and its energy in eV. Of the other bands, an unfinished one was usually stopped as too high, so its top is no saddle, and one to no well ends under 0.05 eV below its top. band's_warnings are the program's own codes. estimated_change_at_a_relaxed_volume_eV comes from the pressures and the bulk modulus, and isn't included in any value.", "lab_check": "This missed its check. In 16 cases in Pd–Cu–Si and Fe–Ni–B glasses, changes between guests in the main method's mean activation over the host's own atom were set against those in measured activation energies of diffusion (as tabulated by Faupel et al., Rev. Mod. Phys., 2003). They were off by a mean of 0.92 eV, or 105% of their measured size, and 20 of the 45 over 0.3 eV had the right sign. No barrier, binding, substitution energy or vacancy's energy was checked by itself.", "known_errors": "Sites differ, and one guest's barriers in one host scatter by a median 60% of their mean. A missed path leaves a barrier too high. Twice as many bowed paths from another seed moved 48 barriers by a mean of 0.000 eV (0.0% of their mean size). Going from the one k-point to the mesh moved 1309 barriers of voids and vacancies by a mean of 0.05 eV (5% of their mean size), and a 3×3×3 mesh then moved 16 voids' barriers by a mean of 0.02 eV (1% of their mean size). VASP's r²SCAN, on the same structures, differed from 23 barriers by a mean of 0.005 eV (0.5% of their mean size). The test of a top's order left 13 voids' barriers unchanged, 12 of them in metallic glasses. Three more, in trial cells of nitrides, gave no comparison, as the repeat found a lower start. No larger cell was tried.", "the_host": {"cells": "3 periodic cells with no surface, chosen from four or five for a low energy and no strong Bragg peak, though so small a cell can be partly ordered or demixed. Learned potentials quenched them from the melt (NEP89, under 1 GPa, at about 10, 40 and 600 K/ps). The learned PET-MAD-S 1.6 annealed each briefly and kept whichever of 270 or more local disturbances, swaps of unlike atoms among them, lowered it, and r²SCAN relaxed it to about zero stress. Such a glass can still settle further, and a deposited film can be more porous, less pure or crystalline.", "atoms_in_a_cell": {"B": 30, "Ru": 78}, "in_r²SCAN_without_spin": {"density_g_cm3": 10.73, "one_cell's_rough_bulk_modulus_GPa": 310, "states_at_the_Fermi_level_per_eV_and_atom": 0.76, "mean_Bader_charges_e": {"B": -0.12, "Ru": 0.05}}}, "over_the_hops": {"on_Ru_sites": {"substitution_energy_eV": {"count": 4, "mean": {"r²SCAN": 1.16, "PBEsol": 1.21, "RPBE": 1.1}, "r²SCAN's_range": [0.83, 1.66], "r²SCAN's_standard_error": 0.18, "methods'_agreement_beyond_0.05_eV": {"on_each_member's_sign": {"agree": 4, "disagree": 0}, "on_each_pair's_order": {"agree": 6, "disagree": 0}}}, "binding_to_the_vacancy_eV": null, "barrier_eV": null, "activation_over_the_host's_own_atom_eV": null}}, "hops": [{"hop": 1, "cell": 1, "between_sites_of": "Ru", "no_barrier": "From both sites the guest relaxed to within 1 Å of one place, so it makes no hop between them.", "no_binding": "The guest's places with and without the vacancy are 1.4 Å apart, so the difference between two sites might count as binding.", "doubts": ["At the start, the guest lies over 1 Å from its place in the hop of the host's own atom."], "substitution_energy_eV": {"r²SCAN": 0.83, "PBEsol": 0.97, "RPBE": 0.83}, "barrier_of_the_host's_own_atom_eV": {"r²SCAN": 0.53, "PBEsol": 0.41, "RPBE": 0.45}, "vacancy's_formation_energy_with_no_guest_eV": {"r²SCAN": 1.32, "PBEsol": 1.59, "RPBE": 1.26}, "in_r²SCAN": {"with_no_vacancy": {"distance_from_the_site_Å": 0.5, "neighbours": {"B": {"count": 3, "shortest_Å": 2.76, "mean_Å": 2.92}, "Ru": {"count": 14, "shortest_Å": 2.74, "mean_Å": 3.14}}, "charge_e": 1.29, "volume_Å³": 17.5, "moment_μB": 0.0}, "at_the_start": {"neighbours": {"B": {"count": 5, "shortest_Å": 2.67, "mean_Å": 2.92}, "Ru": {"count": 16, "shortest_Å": 2.79, "mean_Å": 3.29}}, "charge_e": 1.45, "volume_Å³": 17.8, "moment_μB": 0.0, "atoms_near": "B 0.68 1.97 1.67; Ru -2.30 -1.42 -0.68; B -1.24 -2.44 0.94; Ru -0.66 1.47 -2.43; Ru 1.46 -0.52 2.49; B -1.51 2.48 -0.69; Ru -0.44 -1.46 -2.57; B 0.54 -2.58 1.47; Ru 2.57 1.47 0.63; B 1.81 -1.98 -1.44; Ru 0.68 3.06 -0.17; Ru 0.02 -3.18 -0.58; Ru 2.44 -2.09 0.58; Ru -0.85 1.06 3.00; Ru -2.69 -0.46 1.91; Ru 2.19 1.71 -1.94; Ru -3.14 1.07 -0.77"}}}, {"hop": 2, "cell": 1, "between_sites_of": "Ru", "no_barrier": "From both sites the guest relaxed to within 1 Å of one place, so it makes no hop between them.", "no_binding": "The guest's places with and without the vacancy are 1.5 Å apart, so the difference between two sites might count as binding.", "doubts": ["At the start, the guest lies over 1 Å from its place in the hop of the host's own atom."], "substitution_energy_eV": {"r²SCAN": 1.16, "PBEsol": 1.14, "RPBE": 1.09}, "barrier_of_the_host's_own_atom_eV": {"r²SCAN": 0.56, "PBEsol": 0.57, "RPBE": 0.46}, "vacancy's_formation_energy_with_no_guest_eV": {"r²SCAN": 1.85, "PBEsol": 2.08, "RPBE": 1.79}, "in_r²SCAN": {"with_no_vacancy": {"distance_from_the_site_Å": 0.3, "neighbours": {"B": {"count": 4, "shortest_Å": 2.75, "mean_Å": 2.99}, "Ru": {"count": 15, "shortest_Å": 2.61, "mean_Å": 3.17}}, "charge_e": 1.16, "volume_Å³": 16.7, "moment_μB": 0.0}, "at_the_start": {"neighbours": {"B": {"count": 6, "shortest_Å": 2.69, "mean_Å": 2.94}, "Ru": {"count": 15, "shortest_Å": 2.82, "mean_Å": 3.31}}, "charge_e": 1.47, "volume_Å³": 18.2, "moment_μB": 0.0, "atoms_near": "B -1.78 -1.24 -1.60; B 2.57 0.74 0.76; Ru -0.66 -0.72 2.64; Ru -0.23 0.09 -2.86; Ru 1.78 2.20 -0.59; B 1.78 -1.40 1.87; B 1.78 -0.27 -2.38; B -2.26 0.40 -1.97; Ru -1.77 -2.48 0.43; Ru 1.01 2.35 1.92; B 1.07 -2.96 -0.65; Ru -3.21 -0.38 -0.17; Ru -2.30 1.41 1.81; Ru 0.56 -2.95 1.46; Ru -0.36 -2.66 -2.07; Ru -2.39 2.30 -0.88; Ru 2.79 -2.01 0.15"}}}, {"hop": 3, "cell": 2, "between_sites_of": "Ru", "no_barrier": "From both sites the guest relaxed to within 1 Å of one place, so it makes no hop between them.", "no_binding": "The guest's places with and without the vacancy are 1.2 Å apart, so the difference between two sites might count as binding.", "doubts": ["At the start, the guest lies over 1 Å from its place in the hop of the host's own atom."], "substitution_energy_eV": {"r²SCAN": 1.66, "PBEsol": 1.67, "RPBE": 1.6}, "barrier_of_the_host's_own_atom_eV": {"r²SCAN": 0.37, "PBEsol": 0.34, "RPBE": 0.35}, "vacancy's_formation_energy_with_no_guest_eV": {"r²SCAN": 1.36, "PBEsol": 1.6, "RPBE": 1.32}, "in_r²SCAN": {"with_no_vacancy": {"distance_from_the_site_Å": 0.2, "neighbours": {"B": {"count": 4, "shortest_Å": 2.78, "mean_Å": 2.97}, "Ru": {"count": 16, "shortest_Å": 2.73, "mean_Å": 3.18}}, "charge_e": 1.15, "volume_Å³": 16.2, "moment_μB": 0.0}, "at_the_start": {"neighbours": {"B": {"count": 4, "shortest_Å": 2.7, "mean_Å": 2.87}, "Ru": {"count": 15, "shortest_Å": 2.65, "mean_Å": 3.25}}, "charge_e": 1.32, "volume_Å³": 17.7, "moment_μB": 0.0, "atoms_near": "Ru 0.05 -1.80 1.94; Ru 2.16 -1.52 0.25; B -1.74 1.93 -0.73; B 0.66 0.84 -2.56; B -2.68 0.37 -0.86; Ru -2.38 0.11 1.66; Ru 2.57 1.02 -0.99; Ru 0.20 2.66 -1.28; B -0.21 -0.63 -3.09; Ru -1.58 0.96 -2.59; Ru -1.19 2.69 1.22; Ru -0.04 -3.18 -0.30; Ru -2.35 -2.18 0.59; Ru 1.89 -0.98 -2.54; Ru 1.96 -0.16 2.69; B -1.22 1.56 2.91; Ru 2.33 2.43 1.09"}}}, {"hop": 4, "cell": 3, "between_sites_of": "Ru", "no_barrier": "From both sites the guest relaxed to within 1 Å of one place, so it makes no hop between them.", "no_binding": "The guest's places with and without the vacancy are 1.1 Å apart, so the difference between two sites might count as binding.", "doubts": ["At the start, the guest lies over 1 Å from its place in the hop of the host's own atom."], "substitution_energy_eV": {"r²SCAN": 1.01, "PBEsol": 1.04, "RPBE": 0.89}, "barrier_of_the_host's_own_atom_eV": {"r²SCAN": 1.7, "PBEsol": 1.74, "RPBE": 1.56}, "vacancy's_formation_energy_with_no_guest_eV": {"r²SCAN": 1.11, "PBEsol": 1.45, "RPBE": 1.13}, "in_r²SCAN": {"with_no_vacancy": {"distance_from_the_site_Å": 0.6, "neighbours": {"B": {"count": 4, "shortest_Å": 2.7, "mean_Å": 2.8}, "Ru": {"count": 14, "shortest_Å": 2.66, "mean_Å": 3.2}}, "charge_e": 1.25, "volume_Å³": 17.1, "moment_μB": 0.0}, "at_the_start": {"neighbours": {"B": {"count": 4, "shortest_Å": 2.65, "mean_Å": 2.86}, "Ru": {"count": 15, "shortest_Å": 2.53, "mean_Å": 3.32}}, "charge_e": 1.35, "volume_Å³": 18.3, "moment_μB": 0.0, "atoms_near": "Ru -1.16 -1.24 1.87; B 0.57 0.86 -2.44; Ru 1.66 1.93 -0.94; Ru -1.85 -1.84 -0.90; B 2.58 0.83 1.06; B -0.44 2.19 -1.87; Ru 0.82 2.23 1.76; B 0.90 -1.88 2.14; Ru -1.62 0.41 -2.74; Ru 0.04 -3.25 0.63; Ru -1.64 1.14 2.70; Ru 2.06 -2.54 -0.88; B 2.43 -1.02 -2.21; Ru 0.76 -0.07 3.35; B -3.01 1.52 0.84; Ru 2.89 -1.19 1.61; Ru -0.22 3.51 -0.21; Ru 3.48 0.11 -0.75"}}}], "run_times": ["r²SCAN relaxations and elastic bands in our DFT code, for a hop into a vacancy, 4 runs (107 atoms): 33 to 49 s each on one H200.", "searches for lower electronic states, and single points in r²SCAN, PBEsol and RPBE, in our DFT code, 4 runs (107 atoms): 2,518 to 3,201 s each on 16 vCPUs (AMD EPYC, Intel Xeon).", "a search for paths on the learned potential PET-MAD-S 1.6, 4 runs (107 atoms): 49 to 98 s each on 4 vCPUs (AMD EPYC).", "r²SCAN relaxations and elastic bands in our DFT code, for a hop into a vacancy, 4 runs (107 atoms): 19 to 26 s each on one H100.", "searches for lower electronic states, and single points in r²SCAN, PBEsol and RPBE, in our DFT code, 9 runs (107 to 108 atoms): 31 to 45 s each on one H100.", "r²SCAN relaxations in our DFT code, of a guest on the host's site, 4 runs (108 atoms): 204 to 480 s each on 8 vCPUs (AMD EPYC 9755, Intel Xeon 6975P-C).", "r²SCAN relaxation of an element's crystal in our DFT code, 2 runs (2 to 4 atoms): 12 to 338 s each on 8 vCPUs (AMD EPYC).", "PBEsol relaxation of an element's crystal in our DFT code, 2 runs (2 to 4 atoms): 9 to 19 s each on 8 vCPUs (AMD EPYC).", "RPBE relaxation of an element's crystal in our DFT code, 2 runs (2 to 4 atoms): 8 to 20 s each on 8 vCPUs (AMD EPYC).", "searches for lower electronic states, and single points in r²SCAN, PBEsol and RPBE, in our DFT code, 2 runs (108 atoms): 33 to 41 s each on one H200."]}